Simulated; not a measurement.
{"formula": "C14H14Cl2N4Zn", "space_group": "P2_1", "property": "orbital make-up of the electronic states", "method": {"name": "r²SCAN+rVV10, with Löwdin's projections of the states", "program": "our DFT code", "known_error": "In our tests on 61 crystals, our DFT code and VASP agreed within 0.05 eV on a centre and 1 point on a share nine times in ten, but another choice of orbitals often changes a share by 10 to 60% of itself, and typically moves a centre by 0.1 eV, or by 0.3 for an early metal's d and 0.7 for a metal's p."}, "notes": ["Our DFT code projects the states on free atoms' orbitals, made orthogonal by Löwdin's method, and our own script averages over energy, so counts and shares are approximate.", "A shell's centre is the mean energy of the middle 80% of its filled states, over all its element's atoms, and its marks are the means around their 10% and 90% points. Its count includes its share of the bonds, so a formally empty shell has one too.", "What a shell has below the lowest energy that is counted, as in the 2s bands of N, O and F, is left out, so its count can be short.", "In our tests against measurement (in arXiv:1505.05245 and arXiv:2007.11150), r²SCAN put the d states of Zn and Cd 1.6 to 3.2 eV too high.", "Energies are from the valence-band top, and states are counted down to −12 eV, or −17 for Zn 3d. A shell may have gaps between its marks, so its centre is a mean and needn't be a level. Weight in a distant band can pull a mark far out, and the centre too.", "The shares of the highest filled and the lowest empty state are means over any states that are degenerate with them. Those within 0.3 eV can differ, since a flatter band nearby can outweigh that state.", "The rest of the states lies in shells that aren't named, such as most elements' outer s, or in no orbital, as between the atoms. Most metals' empty p shells aren't projected on, so their neighbours' counts and shares take in part of that weight.", "The remaining notes are on the crystal's structure and ground state.", "The gap in r²SCAN+rVV10 is typically 20 to 30% too narrow, by our tests."], "values": {"filled_shells": {"Zn 3d": {"electrons_per_atom": 10.0, "centre_eV": -4.92, "lower_mark_eV": -5.5, "upper_mark_eV": -3.1}, "C 2p": {"electrons_per_atom": 2.8, "centre_eV": -4.37, "lower_mark_eV": -8.9, "upper_mark_eV": -0.5}, "N 2p": {"electrons_per_atom": 3.2, "centre_eV": -4.8, "lower_mark_eV": -9.7, "upper_mark_eV": -0.7}, "H 1s": {"electrons_per_atom": 0.7, "centre_eV": -5.54, "lower_mark_eV": -9.2, "upper_mark_eV": -2.9}, "Cl 3p": {"electrons_per_atom": 5.7, "centre_eV": -1.08, "lower_mark_eV": -3.0, "upper_mark_eV": -0.5}}, "shares_within_0.3_eV_of_the_valence_band_top_percent": {"C 2p": 72, "Cl 3p": 14, "N 2p": 10, "H 1s": 3, "the rest": 1}, "shares_within_0.3_eV_of_the_conduction_band_bottom_percent": {"C 2p": 75, "N 2p": 12, "H 1s": 4, "the rest": 9}, "shares_of_the_highest_filled_state_percent": {"C 2p": 73, "N 2p": 13, "Cl 3p": 9, "H 1s": 3, "the rest": 1}, "shares_of_the_lowest_empty_state_percent": {"C 2p": 74, "N 2p": 13, "H 1s": 4, "the rest": 9}}, "structure": {"cell": {"a": 7.494, "b": 10.89, "c": 8.915, "beta": 96.53}, "sites": [["Zn", "2a", 0.1918, -0.0004, 0.2996], ["C", "2a", 0.0547, 0.279, 0.7532], ["C", "2a", 0.1445, 0.4775, 0.231], ["C", "2a", 0.1459, 0.5524, 0.9638], ["C", "2a", 0.1966, 0.489, 0.3849], ["C", "2a", 0.1981, 0.2351, 0.8521], ["C", "2a", 0.2101, 0.5586, 0.1296], ["C", "2a", 0.2469, 0.3323, 0.9476], ["C", "2a", 0.2565, 0.9563, 0.6284], ["C", "2a", 0.3122, 0.5824, 0.439], ["C", "2a", 0.3273, 0.6519, 0.1844], ["C", "2a", 0.3567, 0.8917, 0.7437], ["C", "2a", 0.3773, 0.6649, 0.3389], ["C", "2a", 0.4642, 0.814, 0.6701], ["C", "2a", 0.4993, 0.7681, 0.3993], ["N", "2a", 0.0173, 0.3952, 0.7871], ["N", "2a", 0.1361, 0.4266, 0.9069], ["N", "2a", 0.2977, 0.9198, 0.4933], ["N", "2a", 0.4265, 0.8333, 0.521], ["H", "2a", 0.0234, 0.7336, 0.3399], ["H", "2a", 0.0103, 0.5907, 0.9422], ["H", "2a", 0.0536, 0.404, 0.1908], ["H", "2a", 0.1459, 0.4246, 0.4624], ["H", "2a", 0.1576, 0.0275, 0.6334], ["H", "2a", 0.2329, 0.6058, 0.898], ["H", "2a", 0.2588, 0.1453, 0.8568], ["H", "2a", 0.3498, 0.5916, 0.5597], ["H", "2a", 0.353, 0.9025, 0.8636], ["H", "2a", 0.3508, 0.3415, 0.0406], ["H", "2a", 0.3772, 0.7167, 0.1064], ["H", "2a", 0.3694, 0.2335, 0.5529], ["H", "2a", 0.4352, 0.2473, 0.2887], ["H", "2a", 0.4805, 0.3343, 0.689], ["Cl", "2a", 0.0778, 0.1775, 0.3696], ["Cl", "2a", 0.3943, 0.0206, 0.1349]], "relaxed_in": "r²SCAN+rVV10", "starting_structure": "a measured one from the Crystallography Open Database"}, "ground_state": {"method": "r²SCAN+rVV10", "program": "our DFT code", "energy_above_hull_meV_per_atom": 222, "magnetic_order": "none"}, "run_times": {"this_property": ["Our DFT code, r²SCAN+rVV10 single point with density of states (70 atoms, 36 k-points, 280-point k-mesh for the density of states): 4.5 min on 16 vCPUs (AMD EPYC)."]}}